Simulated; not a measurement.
{"formula": "HgCd3Te4", "space_group": "P-43m", "property": "point defect", "of": {"defect": "Li on Hg's site"}, "method": {"name": "DD-RSH-CAM supercell at one k-point, with the atoms held where r²SCAN+rVV10 left them after a search in PBEsol, and corrected for its size", "program": "VASP 6.6.1, with our DFT code for the band gap and the permittivities, and pydefect 0.10.1 for the correction", "known_error": "Four deep acceptors' levels were 0.4 to 1.2 eV deeper than measured."}, "notes": ["Charges from +1 to −1 were calculated, in a supercell of 48 atoms whose images lie 11.3 Å apart. There, at one mean-value k-point, away from Γ, VASP relaxed eight defect structures with PBEsol, and then, with r²SCAN+rVV10, the best at each charge that the defect held. A relaxation stops, often at its first step in the second functional, once it is predicted to gain under 4 meV more in the first or 8 meV in the second, and that gain is counted. One that runs out of steps may have up to 50 meV left. The size correction (after Kumagai and Oba) uses a static permittivity of 13.2.", "A shallow level's depth isn't the hybrid's own, since the model takes its mass and permittivity from the study in r²SCAN.", "The remaining notes are on the crystal's structure and ground state.", "The ground state's two gaps alone don't show whether spin–orbit coupling has inverted the bands.", "Without spin–orbit coupling, a narrow gap in r²SCAN+rVV10 of a compound of Sb, Te, Hg or Tl can be too wide as well as too narrow.", "With spin–orbit coupling a gap in r²SCAN+rVV10 is usually too narrow, unless the bands are inverted, so it needn't be nearer the real one than the gap without."], "caution": "Some of these results are doubtful; see the notes after them.", "structure": {"cell": {"a": 6.519}, "sites": [["Hg", "1a", 0, 0, 0], ["Cd", "3c", 0, 0.5, 0.5], ["Te", "4e", 0.2506, 0.2506, 0.2506]], "relaxed_in": "r²SCAN+rVV10", "starting_structure": "an ordered model of a disordered alloy, made by putting other elements into a structure from the Materials Project or the Crystallography Open Database and relaxing it with the learned potential PET-OMat"}, "values": {"host_band_gap_eV": 1.44, "stable_charges": [0, -1], "transition_levels": [{"charges": "0/-1", "above_valence_band_eV": 0.04, "below_conduction_band_eV": 1.4, "kind": "shallow acceptor"}]}, "ground_state": {"method": "r²SCAN+rVV10", "program": "our DFT code", "energy_above_hull_meV_per_atom": 4, "magnetic_order": "none"}, "notes_on_the_results": {"notes": ["VASP then ran DD-RSH-CAM on three of the defect's structures and on the perfect cell, with the atoms held. Those are the states that were stable in r²SCAN or might become so, and the hybrid hasn't tested any other charge. The valence-band top is the perfect cell's highest level, moved by r²SCAN's step from its k-point to the true top, and the gap of 1.4 eV is DD-RSH-CAM's by our DFT code. These values leave out spin–orbit coupling, which narrows the ground state's gap by 0.26 eV. DD-RSH-CAM's share of exact exchange falls from 100% at short range to 11% at long range, which is the inverse of the crystal's electronic permittivity, and is half way between at 0.4 Å.", "As the Fermi level rises through the gap, the defect's charge goes from 0 to −1. (0/−1) is shallow: no deeper state of its hole was found, and a hydrogen-like model with a calculated band mass of 0.52 free-electron masses binds it by roughly 0.041 eV. No positive state was found to be stable in the gap (though the crossing (+1/−1) lies only 0.07 eV inside the valence band).", "Counting from the valence-band top, the study from r²SCAN+rVV10's energies, in HSE06's gap of 1.1 eV, has (0/−1) shallow, about 0.041 eV from the valence-band top by a hydrogen-like model.", "At a charge of −1, it has 4 Te at 2.73 Å, where Hg had 4 Te at 2.83 Å.", "In DD-RSH-CAM some of the charge is in a band at a charge of 0, so that state is left out.", "These further numbers aren't settled. A state at a charge of 0 isn't counted, since some of the charge is in a band. If it is counted, then by DD-RSH-CAM's own states, at +1, 0 and −1, (0/−1) lies 0.15 eV inside the valence band. The energy of so spread a hole depends on the cell. At its one k-point, the perfect crystal's highest filled level lies 0.47 eV below the valence-band top, and the hole gains up to 0.18 eV by exchange with itself.", "Places off the site weren't searched at a charge of −1, and so small an ion may lie lower at one. Only the nearest neighbours are listed, so longer bonds may be left out.", "Another form of this crystal is 1 meV per atom lower, so this one may be unstable to a distortion that this supercell can't hold."]}, "run_times": {"this_property": ["Our DFT code, r²SCAN DFPT permittivity and Born charges with their ground state (8 atoms, 128 k-points, 128-point k-mesh for the density and further k-points of its own for the field's response): 41 s on 16 vCPUs (AMD EPYC).", "Our DFT code, RPA@r²SCAN dielectric matrix at one q-point with its ground state (8 atoms, 4 k-points, 1,156 empty bands, 150 eV screening cutoff): 23 s on 16 vCPUs (AMD EPYC).", "Our DFT code, DD-RSH-CAM single point (8 atoms, 54 k-points): 31 s on 16 vCPUs (AMD EPYC).", "Our DFT code, r²SCAN single point, 2 runs (8 atoms): 6 s (32 k-points) and 10 s (128 k-points) on 4 vCPUs (AMD EPYC).", "Our DFT code, r²SCAN single point with band energies, 3 runs (8 atoms, 5×5×5 k-mesh): from 9 s (bands at 2 k-points) to 16 s (bands at 36 k-points) on 4 vCPUs (AMD EPYC), summing to 35 s.", "Our DFT code, HSE06 single point (8 atoms, 54 k-points): 28 s on 16 vCPUs (AMD EPYC).", "Our DFT code, r²SCAN DFPT Γ-point phonons, permittivity and Born charges with their ground state (8 atoms, 128 k-points, 128-point k-mesh for the density and further k-points of its own for the field's response): 70 s on 16 vCPUs (AMD EPYC).", "pydefect, finite-size charge corrections, 9 runs: 2 to 3 s each on 4 vCPUs (AMD EPYC), summing to 23 s.", "Its runs, timed or not, include those on the perfect crystal, and the semilocal search for the defect's structures."]}}